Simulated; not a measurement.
{"formula": "TiAu8Al2", "space_group": "C2/m", "property": "plasma frequency and Fermi velocity", "method": {"name": "r²SCAN", "program": "The DFT code and BoltzTraP2 26.3.1", "known_error": "In our tests on 28 metals, its plasma frequencies missed the measured ones by 13% in the median and were mostly too high, most of all in the magnets Fe and FeSn, at 1.7 and 2.6 times the measured."}, "notes": ["BoltzTraP2 interpolated the bands from 9254 irreducible k-points. The sums over the Fermi surface are at 300 K, without spin–orbit coupling. The plasma frequency is Drude's, unscreened. All electrons are taken to have one mean free path λ, which isn't calculated. Correlations that make electrons heavier are left out.", "These are the figures of the magnetic order that is given, and can change much with that order.", "The remaining notes are on the crystal's structure and ground state.", "r²SCAN can give a metal moments that are too large, or that the real one lacks, and can choose the wrong order."], "structure": {"cell": {"a": 8.261, "b": 10.868, "c": 4.401, "beta": 101.91}, "sites": [["Ti", "2a", 0, 0, 0], ["Au", "4g", 0, 0.2505, 0], ["Au", "4i", 0.3375, 0, 0.0672], ["Au", "8j", 0.176, 0.1321, 0.5417], ["Al", "4h", 0, 0.3636, 0.5]], "relaxed_in": "r²SCAN", "starting_structure": "a calculated one from the Alexandria database"}, "values": {"plasma_frequency_eV": 3.68, "rms_fermi_velocity_1e5_m_per_s": 5.41, "resistivity_times_mean_free_path_1e-16_ohm_m2": 21.3, "lowest_plasma_frequency_eV": 3.03, "highest_plasma_frequency_eV": 4.53, "resistivity_times_mean_free_path_along_best_axis_1e-16_ohm_m2": 14.6, "resistivity_times_mean_free_path_along_worst_axis_1e-16_ohm_m2": 28.8}, "ground_state": {"method": "r²SCAN", "program": "dft", "energy_above_hull_meV_per_atom": 89, "magnetic_order": "antiferromagnetic"}, "notes_on_the_results": {"notes": ["The plasma frequency is 4.53 eV at 22° from [10−1], 3.30 along b and 3.03 at 13° from [101], with a root mean square of 3.68. On their own k-mesh, these sums have 0.31 states per eV and atom at the Fermi level.", "The resistivity times λ is 14.6 × 10⁻¹⁶ Ω m² at 24° from [10−1], 26.6 along b and 28.8 at 11° from [101], with a harmonic mean of 21.3."]}, "run_times": {"this_property": ["r²SCAN single point with band energies, 67 runs (22 atoms, 240 k-points, spin-polarised): from 60 s (bands at 160 k-points) to 8.9 min (bands at 260 k-points) on 16 vCPUs, summing to 3.1 h.", "BoltzTraP2, band interpolation and Boltzmann transport, 4 runs (22 atoms, 22 bands): from 4 s (74 irreducible k-points) to 11 s (1,187 irreducible k-points) on 4 vCPUs (AMD EPYC), summing to 25 s.", "BoltzTraP2, band interpolation and Boltzmann transport, 2 runs (22 atoms, 22 bands): 32 s (3,378 irreducible k-points) and 4.2 min (9,254 irreducible k-points) on 32 vCPUs.", "Together these used 52 vCPU-hours."]}}